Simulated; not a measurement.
{"property": "binding of a point defect to a dislocation", "host": "Si", "host_structure": "diamond-cubic", "dislocation": "90° Shockley partial", "burgers_vector": "1/6⟨112⟩, 2.22 Å long", "line": "⟨110⟩", "glide_plane": "{111}", "form": "glide set, with the single-period reconstruction, which in r²SCAN lies 0.06 eV/Å above the lowest form found", "defect": "Si vacancy", "series": ["Substitutes for Si, and its vacancy, at the 90° Shockley partial (single period) in Si, by defect", "Si vacancy at the dislocations of Si, by dislocation", "A vacancy at the 90° Shockley partial (single period) in diamond-cubic elements, by host"], "definition": "The defect's energy in the perfect crystal less that at its best place found at the core, each over the same cell without it, so that a positive value means attraction. The defect is defined by the atoms added and removed, and may take any shape. The main value has the Fermi level at the middle of each method's own gap, and on each side the charge that HSE06 makes stable there, among those found. The cores' own bands keep their filling.", "cell": "A periodic cell of 576 atoms, 15.4 Å long along the line, has two straight dislocations of opposite sign, joined by a ribbon of intrinsic stacking fault. Each lies 19 Å from the nearest other, and the cell was strained to cancel its mean stress, except along the line. One dislocation takes the defect.", "method": "Plane-wave PAW DFT in our DFT code, at 0 K, with no vibrations or spin–orbit coupling. Every run has a cutoff of 330 eV (the middle of its fade, and below the program's default for many elements) and Gaussian smearing of 0.01 eV. r²SCAN relaxed the structures, at its own lattice. The values in HSE06 and a dielectric-dependent r²SCAN hybrid (8.5% exact exchange, which is 1/ε∞ in r²SCAN) are single points on those. Each supercell's energy follows our DFT code's search for lower electronic states, magnetic ones included. The reference is a perfect supercell of 576 atoms with the same length along the line. Forces are under 0.02 eV/Å, at the k-point (¼, ¼, ¼). Charged cells have Kumagai and Oba's correction, with r²SCAN's static permittivity (a mean of 11.7), and the two cells are aligned by the potential at the atoms farthest from the cores. A charge counts only where our own test finds its carriers bound to the defect, and not spread through the cell or along a core. A carrier that only a hybrid's own relaxation would trap is missed.", "search": "At the core the learned potential PET-MAD made 64 relaxations, from unlike sites and from random leaps. At each charge of the main search another learned potential relaxed 44 starts. DFT relaxed 11 structures: the lowest of those and some sites picked for their strain or bonding, and at other charges its own lowest. The perfect crystal was searched likewise, with 15 in DFT.", "known_errors": "This kind of calculation missed its small check against measurements. In Si, r²SCAN binds neutral O 44% and neutral B 90% more strongly than measured, and neutral Au 53% more weakly, though measurements average over sites. A weaker check of sites, mostly against images of nitride alloys, passed with 9 of 10: in eight cases in GaN, AlN and diamond (four from one experiment) r²SCAN puts the solute on the observed side of the core, as its size alone would, and in GaN it picks the dislocation that gathers more Al, but not the one that gathers more Mg. Binding energies in other hosts, and the charge levels, are unchecked. In 15 repeats, a cell with 1.8 times the atoms changed r²SCAN's binding by 0.025 eV (3%) on average, and by up to 0.08 eV (20%) for a charged dopant in GaAs. In 5, a longer line changed it by 0.016 eV (1%) on average. In 29 random cases, two searches from different seeds, one twice as wide and neither with exchanges of atoms, gave main values within 0.05 eV in 25. For a vacancy and an interstitial in SiC they differed by 0.6 and 0.7 eV (19 and 66%). In 6 cases the energy at some charge differed by over 0.1 eV, so the other charges and the levels are less sure. On 67 bindings in 14 semiconductors, r²SCAN in VASP differed by 0.024 eV (2%) on average, and at most by 0.18 eV (43%), for Cu in InP. That leaves out five in which VASP ended in another spin state, and those in which it gave no value. In 58 tests of r²SCAN, PBEsol and RPBE on small cells, these settings gave forces within 0.5% of those at 600 eV with the default cores.", "charge": {"at_the_core": 0, "in_the_perfect_crystal": 0}, "binding_energy_eV": {"r²SCAN": 2.59, "HSE06": 2.73, "dielectric-dependent r²SCAN hybrid": 2.7}, "agreement": "All find attraction. They span 0.14 eV, or 5% of their mean size.", "by_charge": {"+2": {"r²SCAN at the core": "not calculated", "r²SCAN in the perfect crystal": "4 Si at 2.33–2.39 Å from the defect's middle, 0.0 μB, and metastable, as freeing carriers to a band gains 0.08 eV"}, "+1": {"r²SCAN at the core": "not calculated", "r²SCAN in the perfect crystal": "4 Si at 2.23–2.38 Å from the defect's middle, 1.0 μB"}, "0": {"r²SCAN at the core": "4 Si at 2.01–2.32 Å from the defect's middle, 0.0 μB", "r²SCAN in the perfect crystal": "4 Si at 2.08–2.09 Å from the defect's middle, 0.0 μB", "binding_eV": {"r²SCAN": 2.59, "HSE06": 2.73}}, "−1": {"r²SCAN at the core": "4 Si at 1.98–2.29 Å from the defect's middle, 1.0 μB, but not stable while the clean core is neutral, so the core itself may hold these carriers", "r²SCAN in the perfect crystal": "4 Si at 1.97–2.15 Å from the defect's middle, 1.0 μB"}, "−2": {"r²SCAN at the core": "4 Si at 1.48–2.43 Å from the defect's middle, 0.0 μB, but not stable while the clean core is neutral, so the core itself may hold these carriers", "r²SCAN in the perfect crystal": "a central Si with 6 Si at 2.64–2.66 Å, 0.0 μB"}}, "charge_levels": {"about": "Transitions between the charges that count, in eV above the perfect crystal's valence edge, so with no shallow, hydrogen-like ones. HSE06 has only the charges that r²SCAN makes stable, or nearly so, in or near its gap, at the core or in the crystal. The core's are given only within the window in which the clean core stays neutral, as judged by the clean array's bands and by opening a bond to trap two carriers.", "r²SCAN": {"crystal's_gap": 0.77, "in_the_perfect_crystal": {"+1/0": 0.03, "0/−1": 0.56, "−1/−2": 0.71}, "window": [0.08, 0.59], "at_the_core": "none found", "binding_eV_with_the_Fermi_level_at_the_window's_ends": [2.59, 2.56]}, "HSE06": {"crystal's_gap": 1.15, "in_the_perfect_crystal": {"+2/+1": 0.07, "+1/0": 0.12, "0/−1": 0.79, "−1/−2": 0.94}, "window": [0.1, 0.98], "at_the_core": "none found", "binding_eV_with_the_Fermi_level_at_the_window's_ends": [2.7, 2.5]}}, "by_place": {"about": "r²SCAN's binding at each unlike place that it relaxed, with the charge 0 there and in the perfect crystal. A vacancy that hopped has no volume here.", "columns": ["x from the core's middle (Å)", "y", "the clean site's volume (% over the crystal's)", "nearest atoms", "binding (eV)"], "rows": [[1.2, -0.5, -1.2, "4 Si at 2.01–2.32 Å from the defect's middle", 2.59], [1.2, -0.5, null, "4 Si at 2.01–2.31 Å from the defect's middle", 2.59], [-1.0, -0.5, 0.0, "4 Si at 2.02–2.33 Å from the defect's middle", 2.41], [2.1, 0.2, 0.8, "4 Si at 1.34–2.60 Å from the defect's middle", 1.93], [-1.8, 0.2, 1.1, "3 Si at 1.26–2.53 Å from the defect's middle", 1.87], [-8.3, 9.9, 0.0, "4 Si at 2.05–2.10 Å from the defect's middle", 0.15, "between the dislocations"]]}, "structures_in_r²SCAN": {"about": "Of the main states. Atoms are given in Å from the middle of the defect, with z along the line, and at the core y normal to {111}. The crystal's nearest neighbours are 2.36 Å apart.", "clean_core": {"period_ang": 3.85, "in_7.70_ang_of_line": {"rings_of_3_4_5_or_7_atoms": {"5": 2, "7": 6}, "atoms_without_their_four_usual_neighbours": {}}, "shortest_and_longest_bonds_ang": {"Si–Si": [2.31, 2.45]}, "least_and_greatest_bond_angle_deg": [97, 134]}, "at_the_core": {"ang_from_the_core's_middle": 1.4, "side": "the extra half-plane's (compressed)", "clean_site's_Voronoi_volume_percent_over_the_crystal's": -1.2, "clean_site's_neighbours": {"Si": 4}, "electron's_potential_energy_at_the_clean_site_over_the_far_atoms'_eV": -0.08, "nearest_atoms": "4 Si at 2.01–2.32 Å from the defect's middle", "ang_off_its_site": 0.0, "host_atoms_that_moved_over_0.3_bonds": 0, "moment_added_to_the_cell_muB": 0.0, "atoms": ["Si 0.40 0.82 1.79", "Si 0.57 -1.86 -0.70", "Si 1.10 0.48 -1.92", "Si -1.99 0.13 1.17", "Si -3.04 0.91 -0.82", "Si -1.55 -2.91 -0.68", "Si 2.99 0.15 1.56", "Si 1.46 -2.83 1.33", "Si 0.50 3.21 1.50", "Si -2.56 -2.17 1.28", "Si -2.20 0.02 -2.93", "Si 0.60 3.01 -2.24", "Si 0.05 -0.06 -3.89", "Si -0.08 0.02 3.96", "Si -0.63 3.99 -0.46", "Si 3.39 0.11 -2.25", "Si 0.45 -2.22 3.40", "Si 1.57 -3.05 -2.44"]}, "in_the_perfect_crystal": {"nearest_atoms": "4 Si at 2.08–2.09 Å from the defect's middle", "moment_added_to_the_cell_muB": 0.0, "relaxation_volume_from_the_cell's_pressure_ang3": -21.2, "atoms": ["Si -1.02 0.41 1.77", "Si -0.14 -2.06 0.26", "Si 1.90 0.82 -0.27", "Si -0.73 0.82 -1.78", "Si -1.05 2.90 1.81", "Si 3.12 0.02 1.75", "Si -3.08 0.02 -1.81", "Si 1.02 -2.95 -1.75", "Si 2.21 3.15 -0.08", "Si -2.23 -3.13 0.07", "Si -0.02 -0.06 3.85", "Si -3.32 -0.06 1.95", "Si -1.05 3.15 -1.95", "Si 0.05 0.04 -3.85", "Si 1.07 -3.13 1.98", "Si 3.31 0.04 -1.98"]}}, "run_times": ["r²SCAN relaxation of the host alone in the dipole's cell, with a search for lower electronic states, in our DFT code (576 atoms): 340 s on 32 vCPUs (AMD EPYC).", "a search of a defect's sites and shapes, with the learned potential PET-MAD, 2 runs (576 atoms): 171 to 214 s each on 16 vCPUs (Intel Xeon).", "r²SCAN relaxation of the defect in the dipole's cell, with a search for lower electronic states, in our DFT code, 6 runs (575 atoms): 409 to 1,797 s each on 32 vCPUs (AMD EPYC, Intel Xeon).", "relaxations with a learned potential, and not DFT, 9 runs (575 atoms): 5 to 10 s each on one shared H100.", "r²SCAN relaxation of the defect in the dipole's cell, with a search for lower electronic states, in our DFT code, 5 runs (575 atoms): 38 to 149 s each on one H100.", "HSE06 single point of the defect in the dipole's cell, with a search for lower electronic states, in our DFT code, 3 runs (575 atoms): 46 to 52 s each on one H100.", "HSE06 single point of the host alone in the dipole's cell, with a search for lower electronic states, in our DFT code (576 atoms): 47 s on one H200.", "r²SCAN relaxation of carriers that the clean core traps, in the dipole's cell, with a search for lower electronic states, in our DFT code, 2 runs (576 atoms): 328 to 1,663 s each on 32 vCPUs (AMD EPYC).", "dielectric-dependent r²SCAN hybrid single point of the defect in the dipole's cell, with a search for lower electronic states, in our DFT code (575 atoms): 60 s on one H100.", "dielectric-dependent r²SCAN hybrid single point of the host alone in the dipole's cell, with a search for lower electronic states, in our DFT code (576 atoms): 59 s on one H200.", "r²SCAN relaxation of the host alone in the perfect supercell, with a search for lower electronic states, in our DFT code (576 atoms): 321 s on 32 vCPUs (AMD EPYC).", "r²SCAN relaxation of the defect in the perfect supercell, with a search for lower electronic states, in our DFT code, 11 runs (575 atoms): 535 to 1,162 s each on 32 vCPUs (AMD EPYC).", "r²SCAN relaxation of the defect in the perfect supercell, with a search for lower electronic states, in our DFT code, 4 runs (575 atoms): 35 to 52 s each on one H100.", "HSE06 single point of the defect in the perfect supercell, with a search for lower electronic states, in our DFT code, 2 runs (575 atoms): 50 to 51 s each on one H100.", "HSE06 single point of the host alone in the perfect supercell, with a search for lower electronic states, in our DFT code (576 atoms): 47 s on one H100.", "HSE06 single point of the defect in the perfect supercell, with a search for lower electronic states, in our DFT code, 3 runs (575 atoms): 43 to 54 s each on one H200.", "dielectric-dependent r²SCAN hybrid single point of the defect in the perfect supercell, with a search for lower electronic states, in our DFT code (575 atoms): 54 s on one H200.", "dielectric-dependent r²SCAN hybrid single point of the host alone in the perfect supercell, with a search for lower electronic states, in our DFT code (576 atoms): 56 s on one H200."]}